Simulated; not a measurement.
{"formula": "Tb3CuSiSe7", "space_group": "P6_3", "property": "point defect", "of": {"defect": "Mg on Cu's site"}, "method": {"name": "r²SCAN supercell at one k-point, searched from several starting structures in PBEsol, corrected for its size, and set against HSE06's band edges", "program": "VASP 6.6.1, with our DFT code for the band edges and the permittivity, and pydefect 0.10.1 for the correction"}, "notes": ["Charges from +1 to −1 were calculated, in a supercell of 48 atoms whose images lie 10.3 Å apart. There, at one mean-value k-point, away from Γ, VASP relaxed nine defect structures with PBEsol, and then, with r²SCAN, the best at each charge that the defect held. A relaxation stops, often at its first step in the second functional, once it is predicted to gain under 4 meV more in the first or 8 meV in the second, and that gain is counted. One that runs out of steps may have up to 50 meV left. The size correction (after Kumagai and Oba) uses a static permittivity of 15.8 to 17.4 by axis.", "Aligned by the mean electrostatic potential, HSE06's valence-band top lies 0.39 eV below r²SCAN's, and its conduction-band bottom 0.12 eV above r²SCAN's, whose gap is 1.84 eV with the supercell's settings. The 4f electrons of Tb are held in the core, so any band edge, level or trapping that they would bring is left out. Unless it is said below, a deep level stays put while those edges move, so its depth changes by that edge's shift.", "Only the nearest neighbours are listed, so longer bonds may be left out.", "The remaining notes are on the crystal's structure and ground state.", "Tb is calculated as trivalent, with its 4f electrons held in the core, so their moment and levels are left out. Its PAW file is pslibrary's, regenerated with an added f projector that was set by agreement with VASP.", "r²SCAN puts Cu's and Ag's filled d levels too high, so such a compound's gap is typically 0.6 to 1.1 eV too narrow, and can close."], "caution": "Some of these results are doubtful; see the notes after them.", "structure": {"cell": {"a": 10.329, "c": 6.017}, "sites": [["Tb", "6c", 0.1328, 0.3562, 0], ["Cu", "2a", 0, 0, 0.452], ["Si", "2b", "1/3", "2/3", 0.5903], ["Se", "2b", "1/3", "2/3", 0.2162], ["Se", "6c", 0.0985, 0.2595, 0.468], ["Se", "6c", 0.1017, 0.5794, 0.7425]], "relaxed_in": "r²SCAN", "starting_structure": "a calculated one from the Materials Project"}, "values": {"host_band_gap_eV": 2.35, "stable_charges": [1, 0], "transition_levels": [{"charges": "+1/0", "above_valence_band_eV": 2.32, "below_conduction_band_eV": 0.03, "kind": "shallow donor"}], "formation_energy_with_fermi_level_at_valence_band_top_eV": {"+1": -0.39, "0": 1.93}, "formation_energy_with_fermi_level_in_mid_gap_eV": 0.79, "growth_for_these_energies": {"favours_the_defect": "most", "chemical_potentials_from_elements_at_0_K_eV": {"Mg": -2.22, "Cu": -0.15}, "in_equilibrium_with": ["elemental Si", "solid Tb₂Se₃ (structure by analogy)", "solid SiSe₂ (structure by analogy)", "solid Mg₂SiSe₄ from the Materials Project"]}}, "ground_state": {"method": "r²SCAN", "program": "our DFT code", "energy_above_hull_meV_per_atom": 0, "magnetic_order_without_4f_moments": "none"}, "notes_on_the_results": {"notes": ["The level (+1/0) is shallow: no deeper state of its electron was found by a search that began in PBEsol, and a hydrogen-like model with a calculated band mass of 0.65 free-electron masses binds it by roughly 0.033 eV.", "At a charge of +1, it has 6 Se at 2.54 to 3.03 Å and 1 Cu at 2.57 Å, where Cu had 3 Se at 2.35 Å, and lies 1.0 Å off the site.", "At a charge of −1 the extra electrons spread widely from each of the search's usual starting structures that settled in PBEsol, whose conduction band lies too low. So three distorted starting structures were relaxed again at a k-point where that band lies 0.19 eV higher. The lowest structure that kept those electrons localised gave no such state back at the usual k-point, with its atoms held. A DX centre isn't ruled out.", "With the Fermi level less than 0.39 eV above the valence-band top its energy is below zero, so it would form until it had pushed the Fermi level back."], "on_the_method": {"known_error": "Twenty donors' levels were 0.15 eV from measured ones on average, but the seven deeper than 0.1 eV were 0.4 off and the worst 1.4; formation energies were 0.5 eV off for Schottky and Frenkel pairs, nearly all in halides, and a like calculation of neutral oxygen vacancies was 0.8 eV off."}}, "run_times": {"this_property": ["Our DFT code, r²SCAN single point (24 atoms, 36 k-points): 37 s on 4 vCPUs (Intel Xeon).", "Our DFT code, HSE06 single point with band energies (24 atoms, 36 k-points, bands at 2 k-points): 7.5 min on 32 vCPUs (Intel Xeon).", "Our DFT code, r²SCAN single point with band energies (24 atoms, 45 k-points, bands at 4 k-points): 41 s on 4 vCPUs (Intel Xeon).", "Our DFT code, r²SCAN DFPT Γ-point phonons, permittivity and Born charges with their ground state (24 atoms, 45 k-points, 288-point k-mesh for the field's response in a reduced basis): 69 min on 16 vCPUs (AMD EPYC).", "pydefect, finite-size charge corrections, 9 runs: 2 to 3 s each on 4 vCPUs (AMD EPYC), summing to 21 s.", "Its runs, timed or not, include those on the perfect crystal, and any on an element, but not those behind its hull of competing phases."]}}